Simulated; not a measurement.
{"material": "amorphous Al₂O₃", "defect": "Mo in place of Al", "method": "These results are calculated by density functional theory, in the hybrid HSE06 unless a key names another functional. The film is modelled by 6 periodic cells, with no surface, which were chosen from 8 for a low energy and a wide gap. First the learned potential PET-MAD-S 1.6 quenched them from the melt at about 60 K/ps, with springs to keep hot anions from pairing. r²SCAN then aged each by keeping whichever of over 100 local disturbances lowered it, and r²SCAN+rVV10 relaxed it to zero stress. Plain r²SCAN then relaxed its atoms once more. Each site is a random Al atom of a cell. The film only relaxes about the defect, and isn't melted or annealed with it, so an impurity that was there during growth may be bonded otherwise. Our plane-wave PAW DFT code relaxed each charge at fixed volume and spin, first in r²SCAN (500 eV) from distorted starts and from the neighbouring charges' structures, and then in HSE06 (450 eV) from the best of those, at the k-point (¼, ¼, ¼), with Γ too for the band edges. Spin–orbit coupling and zero-point motion are left out. Charged cells have Kumagai and Oba's correction, and vertical levels that of Gake et al., both in our own code, with the film's dielectric constants from perturbation theory in r²SCAN, at Γ in one to three of its cells.", "known_error": "In our tests, mostly on vacancies, H and main-group guests in oxides and nitrides, a site's thermodynamic level in HSE06 moved by 0.05 eV in VASP at the same structures (root mean square), by 0.2 in a cell four times as large, and by 0.2 with 60% more starts, which moved a mean of six sites by 0.1. Most hardly moved, and a few by 1 eV or more. Those starts moved HSE06's vertical levels by 0.4 eV, and formation energies in both HSE06 and r²SCAN by 0.2, apart from two sites in Si₃N₄. Where we compared them, HSE06's gaps of such cells lay from about 1.5 eV under measured ones (SiO₂ and AlN) to about 1 over (Nb₂O₅), so whether a level near an edge is in a real film's gap isn't settled.", "check_against_measurements": "In HSE06, eleven vertical levels in amorphous oxides were 0.9 eV from measured absorption, photoemission and detrapping energies (root mean square), which misses our bar of 0.6, though an absorption also has the attraction that these leave out. The error in a change was 1.2 eV, against 2.1 for predicting none. HSE06's thermodynamic levels in two silicate glasses failed against redox potentials in melts: under 80% of pairs were in order, and changes were worse than predicting none. A melt compensates each charge and these cells don't, and the errors follow the defect's charge, by about 1 eV for each unit.", "definitions": "A level is the Fermi level at which two relaxed charges are equal in energy, whatever barrier lies between them. A vertical level keeps the atoms of its first charge, and has no attraction between electron and hole. Each method's edges are its own highest filled and lowest empty levels of the same cell with nothing added. They can be tail states, and they and the film's own traps can lie on the miscoordinated atoms that a fast quench leaves. U is the level at which a charge gains an electron less that at which it loses one. It is given only at sites where every carrier is on or beside the defect, and the spin on the Mo changes in both steps with no bond between anions made or broken, so its mean needn't be the difference of the mean levels. A carrier counts as spread if under about half of it lies in a sphere of 15 atoms' volume. So small a cell can't hold a shallow, hydrogen-like state. A state with no unpaired electron is spin-restricted. Each method has its own state of each charge, which is the lowest that it found, except that one with a spread carrier has to be 0.7 eV lower to count, and one with a carrier trapped elsewhere 0.5 eV. Charges that weren't tried can be lower, as the film itself can trap further carriers. A bond is any contact within 0.45 Å of the covalent radii's sum that no third atom bridges at over 80°. Formation energies have the Fermi level at the method's own valence edge, and exchange atoms with bcc Mo and fcc Al. They leave out what the glass itself gained, where undoing the defect shows a gain. If the Mo held all the change, its formal valence would be the charge plus 3. An atom's spin or share is that in its Voronoi cell.", "charges_tried": ["+3", "+2", "+1", "0", "−1"], "site": "4 of 6", "place_angstrom": [5.96, 4.3, 5.68], "bonds_of_the_Al_that_was_there_in_r2scan": "O at 1.70, O at 1.72, O at 1.80, O at 1.81 Å", "the_host_cells_atoms_by_number_of_bonds_in_r2scan": {"Al": {"4": 21, "5": 19, "6": 4}, "O": {"2": 3, "3": 55, "4": 8}}, "structure_before_relaxing_made_from_the_r2scan_host": {"lattice_angstrom": [[10.424, -0.027, -0.093], [-0.027, 10.313, 0.183], [-0.093, 0.183, 10.787]], "positions_angstrom": {"Al1": [9.85, 7.89, 7.23], "Al2": [8.38, 10.27, 3.46], "Al3": [8.18, 6.14, 5.24], "Al4": [0.93, 5.05, 7.98], "Al5": [5.69, 5.9, 3.45], "Al6": [1.79, 2.8, 6.66], "Al7": [2.08, 7.62, 9.2], "Al8": [0.08, 8.21, 1.06], "Al9": [9.79, 3.28, 1.02], "Al10": [8.71, 2.98, 4.95], "Al11": [10.12, 2.55, 9.22], "Al12": [8.47, 6.77, 2.45], "Al13": [10.08, 0.54, 0.66], "Al14": [3.24, 4.98, 10.33], "Al15": [7.33, 9.26, 1.21], "Al16": [2.07, 2.69, 1.3], "Al17": [3.7, 8.1, 3.71], "Al18": [0.57, 10.31, 8.27], "Al19": [4.55, 8.71, 7.82], "Al20": [1.11, 3.77, 4.0], "Al21": [7.0, 4.53, 1.14], "Al22": [7.27, 2.22, 7.83], "Al23": [0.56, 6.94, 4.16], "Al24": [3.09, 0.66, 7.78], "Al25": [1.94, 8.87, 6.0], "Al26": [5.42, 0.74, 9.89], "Al27": [2.8, 9.81, 0.2], "Al28": [8.32, 0.25, 6.35], "Al29": [4.83, 7.76, 10.85], "Al30": [5.78, 5.76, 9.36], "Al31": [1.36, 9.85, 2.83], "Al32": [8.49, 5.01, 8.98], "Al33": [4.83, 2.98, 2.82], "Al34": [7.58, 2.14, 2.01], "Al35": [8.29, 9.9, 9.42], "Al36": [4.92, 10.07, 2.38], "Al37": [0.58, 5.84, 0.12], "Al38": [6.44, 8.54, 5.09], "Al39": [7.16, 7.53, 7.83], "Al40": [3.32, 6.19, 6.44], "Al41": [2.79, 5.4, 2.52], "Al42": [4.75, 3.17, 8.2], "Al43": [2.83, 1.24, 3.98], "O44": [5.56, 4.17, 3.92], "O45": [1.97, 10.01, 4.57], "O46": [4.52, 1.31, 3.33], "O47": [7.72, 4.46, 5.35], "O48": [6.88, 5.97, 2.14], "O49": [10.33, 3.52, 5.09], "O50": [4.58, 10.24, 8.76], "O51": [5.96, 8.41, 6.79], "O52": [3.22, 9.2, 2.4], "O53": [8.24, 1.85, 3.64], "O54": [3.39, 2.39, 7.51], "O55": [9.81, 0.73, 9.14], "O56": [4.82, 5.53, 5.99], "O57": [9.09, 9.28, 0.43], "O58": [5.7, 8.5, 1.32], "O59": [8.51, 8.28, 8.72], "O60": [3.24, 8.37, 10.4], "O61": [0.69, 3.5, 2.28], "O62": [7.19, 5.14, 10.3], "O63": [3.4, 7.29, 7.88], "O64": [0.7, 7.7, 10.39], "O65": [2.95, 3.34, 10.73], "O66": [8.33, 1.98, 6.3], "O67": [3.35, 9.64, 6.79], "O68": [8.52, 3.22, 8.68], "O69": [0.81, 8.07, 2.81], "O70": [9.85, 5.92, 7.98], "O71": [3.28, 3.71, 2.51], "O72": [7.43, 0.41, 7.87], "O73": [9.67, 6.57, 1.18], "O74": [8.33, 7.39, 6.39], "O75": [7.07, 5.76, 8.03], "O76": [0.75, 3.31, 8.11], "O77": [4.43, 4.73, 8.86], "O78": [4.77, 5.8, 0.14], "O79": [2.07, 4.93, 6.65], "O80": [6.86, 10.19, 10.44], "O81": [9.73, 9.74, 6.96], "O82": [2.08, 0.24, 9.22], "O83": [9.32, 6.28, 3.92], "O84": [8.41, 3.87, 1.92], "O85": [2.13, 5.55, 0.95], "O86": [8.74, 1.76, 0.73], "O87": [8.11, 8.49, 2.66], "O88": [1.13, 9.77, 0.95], "O89": [5.97, 3.09, 6.9], "O90": [7.7, 9.79, 5.05], "O91": [1.84, 5.76, 9.33], "O92": [1.09, 8.53, 7.98], "O93": [2.3, 2.68, 4.87], "O94": [6.9, 0.36, 2.12], "O95": [0.58, 2.12, 0.19], "O96": [2.08, 1.26, 2.37], "O97": [9.89, 4.59, 10.34], "O98": [0.5, 7.74, 5.73], "O99": [5.18, 9.02, 3.98], "O100": [2.96, 7.53, 5.2], "O101": [1.43, 1.04, 6.93], "O102": [5.89, 2.27, 9.2], "O103": [5.72, 7.63, 9.23], "O104": [1.58, 5.5, 3.81], "O105": [10.02, 0.15, 2.51], "O106": [4.37, 0.39, 0.47], "O107": [6.69, 6.85, 4.54], "O108": [6.06, 3.04, 1.57], "O109": [4.11, 6.49, 2.99], "Mo110": [5.96, 4.3, 5.68]}}, "gap_in_hse06_ev": 5.44, "gap_in_r2scan_ev": 4.34, "levels": [{"charges": "+3/+2", "above_valence_edge_in_hse06_ev": 1.43, "below_conduction_edge_in_hse06_ev": 4.01, "above_valence_edge_in_r2scan_ev": 0.8}, {"charges": "+2/+1", "above_valence_edge_in_hse06_ev": 2.64, "below_conduction_edge_in_hse06_ev": 2.79, "above_valence_edge_in_r2scan_ev": 1.98}, {"charges": "+1/0", "above_valence_edge_in_hse06_ev": 3.49, "below_conduction_edge_in_hse06_ev": 1.94, "above_valence_edge_in_r2scan_ev": 2.68}, {"charges": "0/−1", "above_valence_edge_in_hse06_ev": 4.38, "below_conduction_edge_in_hse06_ev": 1.06, "above_valence_edge_in_r2scan_ev": 3.43}], "vertical_levels": [{"from_charge": "+3", "to_charge": "+2", "above_valence_edge_in_hse06_ev": 2.75, "below_conduction_edge_in_hse06_ev": 2.69}, {"from_charge": "+2", "to_charge": "+3", "above_valence_edge_in_hse06_ev": 0.29, "below_conduction_edge_in_hse06_ev": 5.15}, {"from_charge": "+2", "to_charge": "+1", "above_valence_edge_in_hse06_ev": 4.37, "below_conduction_edge_in_hse06_ev": 1.07}, {"from_charge": "+1", "to_charge": "+2", "above_valence_edge_in_hse06_ev": 1.31, "below_conduction_edge_in_hse06_ev": 4.13}, {"from_charge": "+1", "to_charge": "0", "above_valence_edge_in_hse06_ev": 5.55, "below_conduction_edge_in_hse06_ev": -0.11, "notes_on_hse06": ["Here it lies within the conduction band."]}, {"from_charge": "0", "to_charge": "+1", "above_valence_edge_in_hse06_ev": 1.75, "below_conduction_edge_in_hse06_ev": 3.69}, {"from_charge": "0", "to_charge": "−1", "above_valence_edge_in_hse06_ev": 6.29, "below_conduction_edge_in_hse06_ev": -0.86, "notes_on_hse06": ["Here it lies within the conduction band."]}, {"from_charge": "−1", "to_charge": "0", "above_valence_edge_in_hse06_ev": 2.62, "below_conduction_edge_in_hse06_ev": 2.82}], "u_by_charge_in_hse06_ev": {"+2": 1.21, "+1": 0.85, "0": 0.88}, "states_in_hse06": [{"charge": "+3", "unpaired_electrons": 0, "lowest_of_the_charges_tried_at_fermi_levels": "below 1.43 eV", "formation_energy_in_r2scan_ev": 0.08, "correction_included_in_hse06_ev": 2.19, "bonds_of_the_added_Mo": "O at 1.71, O at 1.74, O at 1.74, O at 1.94, O at 2.44, O at 2.60 Å", "unpaired_electrons_tried_in_either_method": [0], "starts": {"HSE06": 1, "r²SCAN": 10}, "largest_force_ev_per_angstrom": 0.045, "relaxed_positions_of_atoms_that_moved_over_0.15_angstrom": {"Al2": [8.42, 10.44, 3.56], "Al3": [8.33, 6.2, 5.18], "Al5": [6.01, 7.2, 2.87], "Al10": [8.82, 2.94, 5.04], "Al12": [8.61, 6.51, 2.37], "Al22": [7.15, 2.24, 7.95], "Al25": [1.82, 8.99, 6.01], "Al38": [6.66, 8.39, 5.21], "Al40": [3.08, 6.29, 6.48], "Al41": [2.95, 5.42, 2.49], "Al42": [4.12, 3.06, 9.02], "O44": [5.5, 3.78, 4.28], "O47": [7.91, 4.51, 5.42], "O49": [10.48, 3.37, 5.17], "O52": [3.28, 9.24, 2.56], "O56": [4.67, 5.62, 6.1], "O58": [5.72, 8.34, 1.39], "O65": [3.1, 3.32, 10.55], "O66": [8.15, 2.01, 6.33], "O71": [3.4, 3.7, 2.39], "O73": [9.8, 6.5, 1.14], "O74": [8.24, 7.51, 6.31], "O75": [6.95, 5.72, 7.87], "O80": [6.84, 10.05, 10.5], "O83": [9.46, 6.18, 3.89], "O87": [7.9, 8.16, 2.69], "O89": [5.99, 3.31, 6.89], "O99": [5.39, 8.7, 3.91], "O102": [5.71, 2.24, 9.23], "O107": [6.67, 6.63, 4.6], "Mo110": [6.0, 4.57, 5.74]}}, {"charge": "+2", "unpaired_electrons": 1, "carriers": "on or beside the defect", "lowest_of_the_charges_tried_at_fermi_levels": "above 1.43 eV and below 2.64 eV", "formation_energy_in_r2scan_ev": 0.88, "correction_included_in_hse06_ev": 0.97, "bonds_of_the_added_Mo": "O at 1.76, O at 1.77, O at 1.81, O at 2.00, O at 2.56 Å", "atoms_with_most_spin": [{"atom": "Mo110", "spin": 0.73}, {"atom": "O44", "spin": 0.1, "from_the_added_atom_angstrom": 1.8, "bonds": "Al at 1.72, Mo at 1.81 Å"}], "unpaired_electrons_tried_in_either_method": [1], "starts": {"HSE06": 1, "r²SCAN": 11}, "largest_force_ev_per_angstrom": 0.017, "relaxed_positions_of_atoms_that_moved_over_0.15_angstrom": {"Al5": [5.9, 7.15, 2.87], "Al6": [1.64, 2.73, 6.59], "Al12": [8.64, 6.69, 2.43], "Al22": [7.14, 2.25, 7.93], "Al23": [0.71, 6.98, 4.21], "Al25": [1.79, 9.04, 6.01], "Al38": [6.59, 8.42, 5.18], "Al40": [3.06, 6.3, 6.44], "Al42": [4.12, 3.05, 9.0], "O44": [5.51, 3.84, 4.25], "O47": [7.89, 4.47, 5.34], "O48": [7.02, 6.06, 2.05], "O49": [10.46, 3.32, 5.17], "O54": [3.26, 2.4, 7.63], "O56": [4.64, 5.72, 6.05], "O58": [5.77, 8.29, 1.38], "O65": [3.08, 3.31, 10.54], "O71": [3.39, 3.69, 2.39], "O75": [6.95, 5.67, 7.93], "O79": [1.89, 5.04, 6.62], "O80": [6.83, 10.03, 10.46], "O81": [9.61, 9.79, 7.07], "O83": [9.47, 6.26, 3.92], "O98": [0.38, 7.86, 5.72], "O99": [5.31, 8.74, 3.88], "O100": [2.74, 7.57, 5.15], "O102": [5.69, 2.24, 9.26], "Mo110": [5.96, 4.56, 5.84]}}, {"charge": "+1", "unpaired_electrons": 2, "carriers": "on or beside the defect", "lowest_of_the_charges_tried_at_fermi_levels": "above 2.64 eV and below 3.49 eV", "formation_energy_in_r2scan_ev": 2.86, "correction_included_in_hse06_ev": 0.3, "bonds_of_the_added_Mo": "O at 1.81, O at 1.82, O at 1.96, O at 2.05, O at 2.43 Å", "atoms_with_most_spin": [{"atom": "Mo110", "spin": 1.51}, {"atom": "O44", "spin": 0.11, "from_the_added_atom_angstrom": 1.8, "bonds": "Al at 1.71, Mo at 1.81 Å"}, {"atom": "O56", "spin": 0.1, "from_the_added_atom_angstrom": 1.8, "bonds": "Al at 1.69, Mo at 1.82 Å"}, {"atom": "O89", "spin": 0.1, "from_the_added_atom_angstrom": 2.0, "bonds": "Al at 1.78, Al at 1.81, Mo at 1.96 Å"}], "unpaired_electrons_tried_in_either_method": [0, 2], "starts": {"HSE06": 1, "r²SCAN": 18}, "largest_force_ev_per_angstrom": 0.017, "relaxed_positions_of_atoms_that_moved_over_0.15_angstrom": {"Al3": [8.35, 6.16, 5.17], "Al5": [5.97, 7.19, 2.86], "Al6": [1.63, 2.73, 6.54], "Al10": [8.86, 2.93, 5.0], "Al12": [8.63, 6.65, 2.39], "Al20": [1.27, 3.77, 3.97], "Al23": [0.72, 6.97, 4.19], "Al25": [1.79, 9.01, 6.02], "Al38": [6.66, 8.37, 5.22], "Al40": [3.11, 6.32, 6.47], "Al41": [2.95, 5.44, 2.5], "O44": [5.64, 3.84, 4.14], "O47": [8.1, 4.48, 5.46], "O48": [7.0, 6.05, 2.01], "O49": [10.56, 3.29, 5.15], "O52": [3.29, 9.27, 2.57], "O56": [4.67, 5.77, 6.11], "O58": [5.74, 8.31, 1.37], "O79": [1.91, 5.08, 6.61], "O83": [9.48, 6.26, 3.87], "O87": [7.99, 8.33, 2.68], "O99": [5.38, 8.71, 3.92], "O100": [2.77, 7.59, 5.18], "O107": [6.75, 6.69, 4.49], "O109": [4.22, 6.6, 2.94], "Mo110": [6.07, 4.69, 5.69]}}, {"charge": "0", "unpaired_electrons": 3, "carriers": "on or beside the defect", "lowest_of_the_charges_tried_at_fermi_levels": "above 3.49 eV and below 4.38 eV", "formation_energy_in_r2scan_ev": 5.54, "bonds_of_the_added_Mo": "O at 1.94, O at 1.98, O at 2.13, O at 2.14, O at 2.28, O at 2.36 Å", "atoms_with_most_spin": [{"atom": "Mo110", "spin": 2.35}, {"atom": "O56", "spin": 0.15, "from_the_added_atom_angstrom": 1.9, "bonds": "Al at 1.68, Mo at 1.94 Å"}, {"atom": "O89", "spin": 0.13, "from_the_added_atom_angstrom": 2.0, "bonds": "Al at 1.78, Al at 1.80, Mo at 1.98 Å"}, {"atom": "O47", "spin": 0.1, "from_the_added_atom_angstrom": 2.1, "bonds": "Al at 1.72, Al at 1.75, Mo at 2.13 Å"}], "other_minima": [{"uncorrected_energy_over_this_in_hse06_ev": 0.12, "unpaired_electrons": 3}, {"uncorrected_energy_over_this_in_hse06_ev": 0.47, "unpaired_electrons": 1}], "unpaired_electrons_tried_in_either_method": [1, 3], "starts": {"HSE06": 3, "r²SCAN": 18}, "largest_force_ev_per_angstrom": 0.042, "relaxed_positions_of_atoms_that_moved_over_0.15_angstrom": {"Al3": [8.42, 6.16, 5.25], "Al6": [1.59, 2.62, 6.51], "Al10": [8.84, 2.9, 5.0], "Al23": [0.76, 7.07, 4.24], "Al25": [1.81, 9.15, 5.94], "Al40": [3.04, 6.39, 6.35], "O45": [1.93, 10.18, 4.5], "O47": [8.17, 4.47, 5.43], "O49": [10.56, 3.16, 5.18], "O56": [4.51, 5.87, 5.71], "O75": [6.92, 5.7, 7.93], "O79": [1.8, 5.2, 6.56], "O81": [9.63, 9.8, 7.1], "O83": [9.49, 6.38, 3.92], "O92": [0.99, 8.54, 8.1], "O93": [2.45, 2.69, 4.84], "O98": [0.4, 7.97, 5.76], "O100": [2.64, 7.65, 5.01], "O101": [1.4, 0.84, 6.83], "O107": [6.77, 6.73, 4.63], "Mo110": [6.15, 4.87, 5.95]}}, {"charge": "−1", "unpaired_electrons": 2, "carriers": "on or beside the defect", "lowest_of_the_charges_tried_at_fermi_levels": "above 4.38 eV", "formation_energy_in_r2scan_ev": 8.97, "correction_included_in_hse06_ev": 0.09, "bonds_of_the_added_Mo": "O at 1.84, O at 2.00, O at 2.02, O at 2.31, Al at 2.60 Å", "atoms_with_most_spin": [{"atom": "Mo110", "spin": 1.65}, {"atom": "O56", "spin": 0.1, "from_the_added_atom_angstrom": 1.8, "bonds": "Al at 1.71, Mo at 1.84 Å"}], "other_minima": [{"uncorrected_energy_over_this_in_hse06_ev": 0.16, "unpaired_electrons": 4}], "unpaired_electrons_tried_in_either_method": [0, 2, 4], "starts": {"HSE06": 2, "r²SCAN": 17}, "largest_force_ev_per_angstrom": 0.014, "relaxed_positions_of_atoms_that_moved_over_0.15_angstrom": {"Al3": [8.05, 6.15, 5.05], "Al5": [5.75, 6.67, 2.78], "Al12": [8.67, 6.86, 2.39], "Al17": [3.47, 8.34, 3.7], "Al21": [6.84, 4.56, 1.42], "Al30": [5.82, 5.68, 9.48], "Al32": [8.46, 4.97, 9.14], "Al33": [4.88, 3.14, 2.94], "Al36": [4.9, 10.23, 2.39], "Al40": [3.16, 6.2, 6.33], "O44": [5.65, 4.87, 2.96], "O45": [2.11, 9.97, 4.51], "O47": [7.78, 4.42, 5.0], "O48": [7.18, 6.29, 1.76], "O52": [3.21, 9.37, 2.26], "O56": [4.41, 5.34, 5.56], "O58": [5.73, 8.29, 1.44], "O62": [7.11, 4.93, 10.45], "O71": [3.2, 3.74, 2.64], "O73": [9.9, 6.61, 1.21], "O74": [8.27, 7.25, 6.37], "O75": [7.09, 5.73, 8.19], "O80": [6.82, 10.04, 10.43], "O99": [5.06, 9.11, 3.98], "O107": [6.64, 7.01, 4.32], "O108": [6.02, 2.88, 1.57], "O109": [3.96, 6.83, 2.88], "Mo110": [5.78, 4.18, 5.15]}}]}